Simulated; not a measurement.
{"formula": "FePd5Cu4", "space_group": "P4/mmm", "property": "relaxed structure and formation energy", "method": {"name": "r²SCAN", "program": "dft", "known_error": "On magnetic metals in our tests, it missed measured formation enthalpies by 0.08 eV per atom and volumes by 2% on average. Its competing phases and elements may have used any of our builds. Put on one zero, their energies agreed within 0.13 meV per atom in nine of ten, but about one magnetic run in fifty ended in another state."}, "notes": ["A learned potential took the relaxation's first steps, and DFT finished it. No distortion of lower symmetry was looked for, except any that an order of spins or orbitals brings, so the crystal may be unstable against one.", "The hull is built from a list of measured and predicted phases of these elements, in the same method. Most of those were relaxed by a learned potential and then loosely by DFT, which in a few left the potential's cell as it was.", "In our tests the cohesive energies of 22 transition metals missed by 0.4 eV per atom on average, and a compound carries its elements' errors in proportion.", "The states at the Fermi level are averaged over about 0.1 eV.", "A label such as Pd1 counts that element's sites, in the structure's order.", "The formation energy is relative to ferromagnetic bcc Fe, fcc Pd (ferromagnetic in r²SCAN, unlike the real metal; the moments lower that metal by about 10 meV per Pd atom) and fcc Cu.", "Our list of phases has no other structure of this formula, so none was compared.", "r²SCAN puts the magnetic metals Cr, Fe and Co too low in energy beside many of their compounds, so one that has been made can seem unstable, most of all where that element is among its competing phases. In our tests, the formation energies of CoSb, Co₂P, Zr₂Co, HfCo₂, FeGe, FeSi and Cr₃Si lay about 0.1 to 0.2 eV per atom above measured ones, but those of Pt's alloys with Cr or Fe (CrPt₃, FePt, FePt₃ and Fe₃Pt) lay about as far below.", "r²SCAN can give a metal moments that are too large, or that the real one lacks, and can choose the wrong order."], "caution": "Some of these results are doubtful; see the notes after them.", "values": {"formation_energy_eV_per_atom": -0.144, "energy_above_hull_meV_per_atom": 14, "cohesive_energy_eV_per_atom": 4.22, "band_gap_eV": 0.0, "states_at_fermi_level_per_eV_per_atom": 0.36, "unenhanced_sommerfeld_coefficient_mJ_per_K2_per_mol_of_atoms": 0.86, "density_g_per_cm3": 10.47, "volume_Å3_per_atom": 13.36, "magnetic_order": "ferromagnetic", "kind_of_order_is_decided_in_this_method": false, "net_moment_μB_per_formula_unit": 4.02, "dimensions_of_bonding": 3, "is_polar": false, "nearest_neighbours_Å": {"Pd–Cu": 2.57, "Fe–Pd": 2.59}, "neighbours": {"Fe": "8 Pd at 2.59 Å, 2 Cu at 2.97 Å and 4 Fe at 3.02 Å", "Pd1": "8 Cu at 2.58 Å and 6 Pd (2 at 2.92 and 4 at 3.02 Å)", "Pd2": "4 Fe at 2.59 Å, 4 Cu at 2.61 Å and 6 Pd (2 at 2.94 and 4 at 3.02 Å)", "Pd3": "8 Cu (4 at 2.57 and 4 at 2.59 Å) and 6 Pd (1 at 2.92, 1 at 2.94 and 4 at 3.02 Å)", "Cu1": "8 Pd (4 at 2.57 and 4 at 2.61 Å), 5 Cu (1 at 2.90 and 4 at 3.02 Å) and 1 Fe at 2.97 Å", "Cu2": "8 Pd (4 at 2.58 and 4 at 2.59 Å) and 6 Cu (2 at 2.90 and 4 at 3.02 Å)"}, "lowest_mixture_of_other_formulas": [{"formula": "FePd6Cu5", "space_group": "Cmmm", "share_of_atoms": 0.6, "formation_energy_eV_per_atom": -0.155, "structure_is_from": "Alexandria"}, {"formula": "FePd4Cu3", "space_group": "P4/mmm", "share_of_atoms": 0.4, "formation_energy_eV_per_atom": -0.161, "structure_is_from": "Alexandria"}], "energy_above_that_mixture_meV_per_atom": 14}, "structure": {"cell": {"a": 3.02, "c": 14.651}, "sites": [["Fe", "1a", 0, 0, 0], ["Pd", "1d", 0.5, 0.5, 0.5], ["Pd", "2h", 0.5, 0.5, 0.1003], ["Pd", "2h", 0.5, 0.5, 0.3006], ["Cu", "2g", 0, 0, 0.203], ["Cu", "2g", 0, 0, 0.4009]], "relaxed_in": "r²SCAN", "before_relaxation": {"source": "a calculated one from the Open Quantum Materials Database", "space_group": "P4/mmm", "cell": {"a": 3.039, "c": 14.872}, "sites": [["Fe", "1a", 0, 0, 0], ["Pd", "1d", 0.5, 0.5, 0.5], ["Pd", "2h", 0.5, 0.5, 0.0997], ["Pd", "2h", 0.5, 0.5, 0.3002], ["Cu", "2g", 0, 0, 0.202], ["Cu", "2g", 0, 0, 0.4006]]}}, "notes_on_the_results": {"notes": ["The relaxed crystal is itself among the listed phases, one from OQMD.", "The magnetic order is undecided, since the lowest states are too close to rank with confidence."]}, "run_times": {"relaxation_and_ground_state": ["The learned potential PET-OMat, first guess at the structure, which DFT may not use (10 atoms): 12 s on 4 vCPUs (AMD EPYC).", "r²SCAN single point, 7 runs (10 atoms): from 11 s (64 k-points, spin-polarised) to 42 s (676 k-points, spin-polarised) on 4 vCPUs (AMD EPYC), summing to 2.6 min.", "r²SCAN single point, 8 runs (spin-polarised): from 16 s (20 atoms, 196 k-points, light settings) to 94 s (40 atoms, 128 k-points, light settings) on 16 vCPUs (AMD EPYC), summing to 5.4 min.", "r²SCAN relaxation (10 atoms, 288 k-points, spin-polarised, 6 steps): 16 s on 16 vCPUs (AMD EPYC).", "r²SCAN single point with band energies (10 atoms, 676 k-points, bands at 169 k-points, spin-polarised): 24 s on 16 vCPUs (AMD EPYC).", "Together these used 1.8 vCPU-hours."]}}